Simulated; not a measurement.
{"formula": "Sr2Cu2FeAlO7", "space_group": "Ima2", "property": "refractive index and optical absorption", "method": {"name": "r²SCAN+U by independent particles, moved to HSE06's gap, without excitons, local fields, phonons or spin–orbit coupling", "program": "dft", "known_error": "We have no test on magnets, and in our tests on 54 other crystals with direct gaps over 1.2 eV, it missed the refractive index measured below the gap by 3% on average."}, "notes": ["The onsets share the error of HSE06's gap. In our tests on 44 magnetic insulators of 3d metals, HSE06 missed the measured gap, mostly an edge of absorption, by 0.7 eV on average, and was usually too wide.", "Coordinates of k are in the reciprocal axes of the conventional cell.", "The remaining notes are on the crystal's structure and ground state.", "r²SCAN binds monovalent Cu in oxides too weakly against divalent Cu and the metal, by about 0.1 eV for each Cu atom in our test against measurement. So it makes Cu₂O unstable against CuO and Cu, though the real one is stable.", "r²SCAN+U can choose the wrong magnetic order, or give one to a crystal that really has none."], "caution": "Some of these results are doubtful; see the notes after them.", "values": {"refractive_index_at_long_wavelengths": 2.06, "electronic_permittivity": 4.26, "refractive_index_at_589_nm": 2.17, "refractive_index_at_589_nm_by_polarisation": {"along a": 1.94, "along b": 2.27, "along c": 2.27}, "birefringence_at_long_wavelengths": 0.238, "birefringence_at_589_nm": 0.332, "abbe_number": 12, "onset_of_direct_absorption_at_1_per_μm_eV": 3.57, "onset_above_band_gap_eV": 0.07, "onset_of_direct_absorption_at_10_per_μm_eV": 3.59, "direct_absorption_at_589_nm_per_μm": 0, "efficiency_of_an_ideal_solar_cell_0.5_μm_thick_by_direct_absorption_percent": 1.0}, "structure": {"cell": {"a": 22.893, "b": 5.332, "c": 5.263}, "sites": [["Sr", "8c", 0.1483, 0.0117, 0], ["Cu", "8c", 0.0592, 0.5008, 0.0071], ["Fe", "4b", 0.25, 0.5648, 0.9555], ["Al", "4a", 0, 0, 0.0062], ["O", "4b", 0.25, 0.606, 0.5963], ["O", "8c", 0.0536, 0.1788, 0.1859], ["O", "8c", 0.0545, 0.6775, 0.3302], ["O", "8c", 0.1721, 0.0293, 0.5167]], "relaxed_in": "r²SCAN+U (U = 2.5 eV on Fe)", "starting_structure": "a calculated one from the Materials Project"}, "ground_state": {"method": "r²SCAN+U", "program": "dft", "energy_above_hull_meV_per_atom": 85, "magnetic_order": "antiferromagnetic"}, "notes_on_the_results": {"notes": ["Every transition is moved up by 2.17 eV, which makes the least direct gap 3.57 eV, as in HSE06. The band gap in HSE06 is 3.50 eV, and without phonons nothing is absorbed between the two.", "The transition across r²SCAN+U's least direct gap, at the zone-boundary point k = (0, 0.5, 0.5), is weak: its Kane energy 2|p|²/m is 0.01 eV, as a mean over polarisations (0.04 along a, 0.00 along b and 0.00 along c). Several states lie at each end, and the Kane energy is summed over those at one end. No transition at that point up to 3.0 eV higher has a mean Kane energy of 1 eV. But absorption is strong just above that gap, so the transition across the least direct gap doesn't describe the edge.", "Up to 11 eV, the mean ε₂, smoothed by 0.1 eV, has peaks of 8.3 at 3.8 eV and 3.0 at 8.6 eV.", "The shift exceeds the gap that it corrects, so the strength of the absorption near the edge is uncertain. Where that absorption is strong, the index is uncertain too, even at long wavelengths. In a magnet one shift for all transitions is crude, and those within an ion's own shell, which colour many such crystals, are missing.", "The remaining notes are on the crystal's structure and ground state.", "The crystal's relaxation began in space group C2 with 26 atoms in the primitive cell, and ended within 0.03 Å of the higher symmetry of space group Ima2.", "The crystal has moments on Cu, which has no U, and in our tests on such compounds the gap in r²SCAN+U was typically a third of HSE06's."]}, "run_times": {"this_property": ["HSE06 single point with band energies (26 atoms, 25 k-points, bands at 5 k-points, spin-polarised): 2.0 min on 16 vCPUs (AMD EPYC).", "r²SCAN+U single point with independent-particle optics (26 atoms, 147 k-points, 221 bands, k·p interpolation between the k-points, spin-polarised): 3.8 min on 16 vCPUs (AMD EPYC).", "r²SCAN+U single point with independent-particle optics (26 atoms, 147 k-points, 1 k-point for the optics, 63 empty bands, spin-polarised): 2.8 min on 16 vCPUs (AMD EPYC).", "Together these used 2.3 vCPU-hours."]}}